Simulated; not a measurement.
{"formula": "CsCdBr3", "space_group": "P6_3/mmc", "property": "point defect", "of": {"defect": "interstitial H"}, "method": {"name": "DD-RSH-CAM supercell at one k-point, with the atoms held where r²SCAN+rVV10 left them after a search in PBEsol, and corrected for its size", "program": "VASP 6.6.1, with our DFT code for the band gap and the permittivities, and pydefect 0.10.1 for the correction", "known_error": "Hydrogen's levels were 0.13 eV from measured ones on average in eight semiconductors, though in wide gaps it came out deep where a shallow state is also seen."}, "notes": ["Charges from +1 to −1 were calculated, in a supercell of 50 atoms whose images lie 10.1 Å apart. There, at one mean-value k-point, away from Γ, VASP relaxed ten defect structures with PBEsol, and then, with r²SCAN+rVV10, the best at each charge that the defect held. A relaxation stops, often at its first step in the second functional, once it is predicted to gain under 4 meV more in the first or 8 meV in the second, and that gain is counted. One that runs out of steps may have up to 50 meV left. The size correction (after Kumagai and Oba) uses a static permittivity of 6.8 to 10.9 by axis.", "Only its likeliest places were calculated, so a lower one may have been missed. Only the nearest neighbours are listed, so longer bonds may be left out.", "The remaining notes are on the crystal's structure and ground state.", "The gap of a halide in r²SCAN+rVV10 is typically 25 to 35% too narrow, by our tests."], "values": {"host_band_gap_eV": 5.73, "stable_charges": [1, -1], "transition_levels": [{"charges": "+1/-1", "above_valence_band_eV": 3.68, "below_conduction_band_eV": 2.06}]}, "structure": {"cell": {"a": 7.637, "c": 6.656}, "sites": [["Cs", "2c", "1/3", "2/3", 0.25], ["Cd", "2a", 0, 0, 0], ["Br", "6h", 0.8321, 0.6642, 0.25]], "relaxed_in": "r²SCAN+rVV10", "starting_structure": "a measured one from the Crystallography Open Database"}, "ground_state": {"method": "r²SCAN+rVV10", "program": "our DFT code", "energy_above_hull_meV_per_atom": 0, "magnetic_order": "none"}, "notes_on_the_results": {"notes": ["VASP then ran DD-RSH-CAM on three of the defect's structures and on the perfect cell, with the atoms held. Those are the states that were stable in r²SCAN or might become so, and the hybrid hasn't tested any other charge. The valence-band top is the perfect cell's highest level, moved by r²SCAN's step from its k-point to the true top, and the gap of 5.7 eV is DD-RSH-CAM's by our DFT code. DD-RSH-CAM's share of exact exchange falls from 100% at short range to 30% at long range, which is the inverse of the crystal's electronic permittivity, and is half way between at 0.4 Å.", "As the Fermi level rises through the gap, the defect's charge goes from +1 to −1. (+1/−1) lies 3.68 eV above the valence-band top and 2.06 eV below the conduction-band bottom. It takes more than one electron at once (negative U), and there the charge 0 lies 0.59 eV higher.", "Counting from the valence-band top, the study from r²SCAN+rVV10's energies, in HSE06's gap of 4.1 eV, has (+1/−1) at 2.62 eV. That puts (+1/−1) 1.50 eV below HSE06's conduction-band bottom.", "At a charge of +1, it has 2 Br at 1.71 Å. At a charge of −1, it has 1 Cd at 1.70 Å, and one Br atom has moved 0.9 Å away from it.", "The remaining notes are on the crystal's structure and ground state.", "The crystal's relaxation began in space group P6_3mc with 10 atoms in the primitive cell, and ended within 0.03 Å of the higher symmetry of space group P6_3/mmc."]}, "run_times": {"this_property": ["Our DFT code, r²SCAN DFPT permittivity and Born charges with their ground state (10 atoms, 36 k-points, further k-points of its own for the field's response): 31 s on 4 vCPUs (AMD EPYC).", "Our DFT code, RPA@r²SCAN dielectric matrix at one q-point with its ground state (10 atoms, 2 k-points, 1,402 empty bands, 150 eV screening cutoff): 37 s on 16 vCPUs (AMD EPYC).", "Our DFT code, DD-RSH-CAM single point (10 atoms, 3×3×3 k-mesh): 25 s on 16 vCPUs (AMD EPYC).", "Our DFT code, DD-RSH-CAM's screened stand-in single point with band energies (10 atoms, 3×3×3 k-mesh, bands at 1 k-point): 77 s on 16 vCPUs (Intel Xeon).", "Our DFT code, r²SCAN single point, 2 runs (10 atoms): 8 s (36 k-points) and 14 s (150 k-points) on 4 vCPUs (AMD EPYC).", "Our DFT code, r²SCAN single point with band energies, 2 runs (10 atoms, 36 k-points): 10 s (bands at 8 k-points) and 17 s (bands at 40 k-points) on 4 vCPUs (AMD EPYC).", "Our DFT code, HSE06 single point with band energies (10 atoms, 3×3×3 k-mesh, bands at 1 k-point): 64 s on 16 vCPUs (Intel Xeon).", "Our DFT code, r²SCAN single point with band energies (10 atoms, 80 k-points, bands at 4 k-points): 14 s on 4 vCPUs (Intel Xeon 6975P-C).", "Our DFT code, r²SCAN DFPT Γ-point phonons, permittivity and Born charges with their ground state (10 atoms, 36 k-points, further k-points of its own for the field's response): 2.8 min on 4 vCPUs (Intel Xeon Platinum 8175M).", "pydefect, finite-size charge corrections, 12 runs: 2 to 4 s each on 4 vCPUs (AMD EPYC), summing to 29 s.", "Its runs, timed or not, include those on the perfect crystal, and the semilocal search for the defect's structures."]}}